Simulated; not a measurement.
{"formula": "Na2CeSbSe4", "space_group": "P2/m", "property": "relaxed structure and formation energy", "method": {"name": "r²SCAN+rVV10", "program": "dft"}, "notes": ["A learned potential took the relaxation's first steps, and DFT finished it. No distortion of lower symmetry was looked for, except any that an order of spins or orbitals brings, so the crystal may be unstable against one.", "The hull is built from a list of measured and predicted phases of these elements, in the same method. Most of those were relaxed by a learned potential and then loosely by DFT, which in a few left the potential's cell as it was.", "A label such as Na1 counts that element's sites, in the structure's order.", "The formation energy is relative to bcc Na, fcc Ce, rhombohedral Sb and trigonal Se.", "Our list of phases has no other structure of this formula, so none was compared.", "r²SCAN leaves the 4f electron of trivalent Ce at the Fermi level, which can make an insulator a metal. A partly filled 4f shell has several states in r²SCAN, and a calculation can end in one that is up to 0.1 eV per atom above the lowest.", "Beside the open 4f shell of trivalent Ce, Eu or Yb, the gap in r²SCAN+rVV10 usually opens at the 4f levels, and was 4 to 8 times too narrow in our tests on five oxides.", "The calculation leaves out spin–orbit coupling, which may narrow its gap.", "r²SCAN+rVV10 can choose the wrong magnetic order, or give one to a crystal that really has none.", "The moment on Ce is the spin alone, without the orbital moment, which opposes the spin and is usually larger."], "caution": "Some of these results are doubtful; see the notes after them.", "structure": {"cell": {"a": 7.306, "b": 4.205, "c": 7.289, "beta": 109.42}, "sites": [["Na", "1a", 0, 0, 0], ["Na", "1e", 0.5, 0.5, 0], ["Ce", "1f", 0, 0.5, 0.5], ["Sb", "1g", 0.5, 0, 0.5], ["Se", "2m", 0.2544, 0, 0.7392], ["Se", "2n", 0.2613, 0.5, 0.263]], "relaxed_in": "r²SCAN+rVV10", "before_relaxation": {"source": "a calculated one from the Alexandria database", "space_group": "P2/m", "cell": {"a": 7.35, "b": 4.264, "c": 7.382, "beta": 109.4}, "sites": [["Na", "1a", 0, 0, 0], ["Na", "1e", 0.5, 0.5, 0], ["Ce", "1f", 0, 0.5, 0.5], ["Sb", "1g", 0.5, 0, 0.5], ["Se", "2m", 0.2491, 0, 0.7339], ["Se", "2n", 0.2607, 0.5, 0.2679]]}}, "values": {"formation_energy_eV_per_atom": -1.332, "energy_above_hull_meV_per_atom": 17, "cohesive_energy_eV_per_atom": 3.86, "band_gap_eV": 0.39, "gap_is_direct": false, "least_direct_gap_eV": 0.48, "density_g_per_cm3": 4.9, "volume_Å3_per_atom": 26.4, "magnetic_order": "ferromagnetic", "kind_of_order_is_decided_in_this_method": false, "net_moment_μB_per_formula_unit": 1.0, "dimensions_of_bonding": 3, "is_polar": false, "nearest_neighbours_Å": {"Sb–Se": 2.89, "Ce–Se": 2.96, "Na–Se": 2.99}, "neighbours": {"Na1": "6 Se (4 at 3.05 and 2 at 3.07 Å) [NaSe₆ octahedron]", "Na2": "6 Se (2 at 2.99 and 4 at 3.00 Å) [NaSe₆ octahedron, angles 87 to 93°]", "Ce": "6 Se (4 at 2.96 and 2 at 2.97 Å) [CeSe₆ octahedron, angles 87 to 93°]", "Sb": "6 Se (2 at 2.89 and 4 at 2.91 Å) [SbSe₆ octahedron]", "Se1": "1 Sb at 2.89 Å, 2 Ce at 2.96 Å and 3 Na (2 at 3.00 and 1 at 3.07 Å)", "Se2": "2 Sb at 2.91 Å, 1 Ce at 2.97 Å and 3 Na (1 at 2.99 and 2 at 3.05 Å)"}, "lowest_mixture_of_other_formulas": [{"formula": "NaCeSe2", "space_group": "R-3m", "share_of_atoms": 0.5, "formation_energy_eV_per_atom": -1.948, "structure_is_from": "the Materials Project"}, {"formula": "NaSbSe2", "space_group": "C2/c", "share_of_atoms": 0.5, "formation_energy_eV_per_atom": -0.751, "structure_is_by_analogy": true}], "energy_above_that_mixture_meV_per_atom": 17}, "notes_on_the_results": {"notes": ["Another state ties with parallel spins, which are shown by convention.", "Through its 6 Se, Na1 shares edges with 6 Na, 4 Ce and 2 Sb, and corners with 6 Sb. Through its 6 Se, Na2 shares edges with 6 Na, 2 Ce and 4 Sb, and corners with 6 Ce. Through its 6 Se, Ce shares edges with 6 Na, 2 Ce and 4 Sb, and corners with 6 Na. Through its 6 Se, Sb shares edges with 6 Na, 4 Ce and 2 Sb, and corners with 6 Na.", "The magnetic order is undecided, since the lowest states are too close to rank with confidence.", "The magnetic order is in doubt, since the runs that ranked the orders may have filled the orbitals differently.", "The band gap runs from the top of the valence bands at the zone-boundary point k = (0.5, 0.5, 0) in the majority spin to the bottom of the conduction bands at the zone-boundary point k = (0, 0, 0.5) in the other. The least direct gap within one spin lies at the zone-boundary point k = (0.5, 0, 0). Here k is in the reciprocal axes of the conventional cell.", "Its bands and formation energy have no values with spin–orbit coupling, since the further runs for that didn't find the crystal's gap again, even without the coupling. In r²SCAN+rVV10 their gaps are 0.33 eV with it and none without it, on their own k-mesh."], "on_the_method": {"known_error": "On compounds with a large volume per atom in our tests, it missed measured formation enthalpies by 0.06 eV per atom and volumes by 1.7% on average. Its competing phases and elements may have used any of our builds. Put on one zero, their energies agreed within 0.13 meV per atom in nine of ten, but about one magnetic run in fifty ended in another state."}}, "run_times": {"relaxation_and_ground_state": ["The learned potential PET-MAD, first guess at the structure, which DFT may not use (8 atoms): 10 s on 4 vCPUs (AMD EPYC).", "r²SCAN+rVV10 single point, 4 runs (8 atoms, spin-polarised): from 83 s (96 k-points, light settings) to 4.9 min (48 k-points) on 4 vCPUs (Intel Xeon), summing to 12 min.", "r²SCAN+rVV10 single point, 12 runs (spin-polarised): from 11 s (16 atoms, 48 k-points, light settings) to 2.8 min (16 atoms, 100 k-points) on 16 vCPUs, summing to 11 min.", "r²SCAN+rVV10 relaxation, 4 runs (spin-polarised): from 2.2 min (8 atoms, 96 k-points, 6 steps) to 3.1 min (16 atoms, 100 k-points, 4 steps) on 16 vCPUs (Intel Xeon), summing to 11 min.", "r²SCAN+rVV10 single point (8 atoms, 96 k-points, light settings): 18 s on 4 vCPUs (Intel Xeon).", "r²SCAN+rVV10 single point with band energies, 2 runs (8 atoms, 200 k-points, spin-polarised): 26 s (bands at 51 k-points) and 60 s (bands at 186 k-points) on 16 vCPUs.", "r²SCAN+rVV10 single point with band energies (8 atoms, 54 k-points, bands at 15 k-points, spin-polarised): 1.8 min on 4 vCPUs (Intel Xeon).", "r²SCAN+rVV10+SOC single point with band energies (8 atoms, 54 k-points, bands at 15 k-points): 99 s on 16 vCPUs (Intel Xeon).", "Together these used 7.6 vCPU-hours."]}}